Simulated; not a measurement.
{"formula": "BaBi2O4", "space_group": "C2/m", "property": "Seebeck coefficient against doping and temperature", "of": {"carriers": "holes"}, "method": {"name": "Boltzmann equation at a constant relaxation time, on HSE06's bands with spin–orbit coupling, as our own script fitted them to its levels and r²SCAN's", "program": "The DFT code and BoltzTraP2 26.3.1", "known_error": "In our only tests with gaps over 1 eV in r²SCAN, on three oxides and TiCoSb, whose gaps reach 2.2 eV, it fell short of all 14 measured coefficients, typically by a third. Our checks add no k-points between the lines that a note describes, so a value can occasionally be off by several times what they show, above all where many bands cross near an edge, as in a supercell."}, "notes": ["Each mass is that of one parabolic band with as many holes and the same conductivity or Seebeck coefficient.", "The values without an axis are for grains of all orientations side by side. In so low a symmetry the axes are the conductivity's principal ones, which are found anew at each doping and temperature.", "While one sign of carrier conducts, the coefficient depends on how the relaxation time changes with energy, and not on its length. The second set of values has scattering in proportion to the density of states, which in doped crystals missed measurements by more, nearly always falling short, and sometimes had the wrong sign.", "The highest power factor is sought among the dopings of 10¹⁷ to 10²¹ per cm³ that give the coefficient the carriers' own sign, and leave the Fermi level within 0.5 eV of the gap.", "Doping only moves the Fermi level in the static crystal's bands, which is crude at 10²¹ per cm³. Phonon drag and polarons are left out, and whether the crystal can be so doped or so heated isn't calculated.", "The remaining notes are on the crystal's structure and ground state.", "Without spin–orbit coupling, a wide gap in r²SCAN+rVV10 of an oxide of Bi is typically within about 10% of the measured edge of absorption.", "With spin–orbit coupling a gap in r²SCAN+rVV10 is usually too narrow, so it needn't be nearer the real one than the gap without."], "caution": "The crystal's structure or ground state is in some doubt; see the notes after the results.", "values": {"net_doping_per_cm3": [1e+18, 1e+19, 1e+20, 1e+21], "seebeck_coefficient_microvolt_per_K": {"300 K": [689, 491, 297, 125], "600 K": [758, 560, 362, 164], "900 K": [785, 587, 388, 188]}, "seebeck_coefficient_with_scattering_by_density_of_states_microvolt_per_K": {"300 K": [611, 413, 222, 77], "600 K": [718, 520, 324, 143], "900 K": [766, 568, 370, 178]}, "seebeck_coefficient_by_axis_microvolt_per_K": {"best conducting": {"300 K": [686, 488, 295, 123], "600 K": [754, 555, 357, 159], "900 K": [782, 584, 385, 185]}, "second": {"300 K": [713, 515, 321, 146], "600 K": [780, 582, 384, 184], "900 K": [799, 600, 402, 199]}, "third": {"300 K": [658, 460, 264, 86], "600 K": [725, 527, 329, 133], "900 K": [762, 564, 365, 168]}}, "conductivity_over_relaxation_time_1e18_per_ohm_m_s": {"300 K": [0.013, 0.13, 1.3, 11], "600 K": [0.0092, 0.092, 0.91, 8.1], "900 K": [0.0071, 0.071, 0.71, 6.4]}, "conductivity_over_relaxation_time_by_axis_1e18_per_ohm_m_s": {"best conducting": {"300 K": [0.024, 0.24, 2.3, 19], "600 K": [0.017, 0.17, 1.6, 14], "900 K": [0.013, 0.12, 1.2, 11]}, "second": {"300 K": [0.0094, 0.094, 0.94, 9.0], "600 K": [0.0081, 0.081, 0.81, 7.7], "900 K": [0.0068, 0.068, 0.68, 6.4]}, "third": {"300 K": [0.0057, 0.057, 0.54, 3.5], "600 K": [0.0031, 0.03, 0.3, 2.3], "900 K": [0.0021, 0.021, 0.2, 1.7]}}, "fermi_level_below_the_valence_band_top_eV": {"300 K": [-0.14, -0.08, -0.02, 0.06], "600 K": [-0.35, -0.23, -0.11, 0.03], "900 K": [-0.57, -0.39, -0.21, -0.02]}, "conductivity_mass_in_electron_masses": {"300 K": [2.1, 2.2, 2.2, 2.6], "600 K": [3.0, 3.0, 3.1, 3.5], "900 K": [4.0, 4.0, 4.0, 4.4]}, "seebeck_mass_in_electron_masses": {"300 K": [4.5, 4.5, 4.6, 4.8], "600 K": [3.9, 3.9, 3.9, 3.5], "900 K": [3.2, 3.2, 3.2, 2.9]}, "highest_power_factor_over_relaxation_time_1e10_W_per_m_K2_s": {"300 K": 18, "600 K": 22, "900 K": 23}, "doping_at_that_power_factor_per_cm3": {"300 K": 6e+20, "600 K": 7e+20, "900 K": 9e+20}, "seebeck_coefficient_at_that_power_factor_microvolt_per_K": {"300 K": 157, "600 K": 191, "900 K": 195}, "gap_of_these_bands_eV": 3.57}, "structure": {"cell": {"a": 19.614, "b": 4.425, "c": 6.076, "beta": 91.65}, "sites": [["Ba", "4i", 0.232, 0, 0.2672], ["Bi", "4i", 0.0993, 0, 0.8142], ["Bi", "4i", 0.4296, 0, 0.736], ["O", "4i", 0.0843, 0, 0.165], ["O", "4i", 0.2022, 0, 0.8403], ["O", "4i", 0.3367, 0, 0.5785], ["O", "4i", 0.4033, 0, 0.0739]], "relaxed_in": "r²SCAN+rVV10", "starting_structure": "a calculated one, made by putting other elements into a structure from the Materials Project or the Crystallography Open Database and relaxing it with the learned potential PET-OMat"}, "ground_state": {"method": "r²SCAN+rVV10", "program": "dft", "energy_above_hull_meV_per_atom": 0, "magnetic_order": "none"}, "notes_on_the_results": {"notes": ["The bands are r²SCAN's, corrected by a fit to HSE06's own levels at 36 k-points. Near the edges the fit misses a point that is left out of it by about 7 meV, on average.", "The bands have a gap of 3.57 eV, against a gap of 2.92 eV in r²SCAN with spin–orbit coupling.", "Within 0.3 eV of their top, the valence bands have maxima at a point near k = (0.01, 0.37, −0.5) (2 valleys), at the zone-boundary point k = (1, 0, −0.5) (one valley, 0.01 eV lower) and at a point near k = (1, 0.38, 0) (2 valleys, 0.29 eV lower). Here k is in the reciprocal axes of the conventional cell. Valleys with a barrier of under 15 meV between them count as one. Where two bands cross, the interpolation can make the crossing look like a valley.", "The sums count the calculated bands' states within 1.2 eV of the band edges, with BoltzTraP2's limit on the Fermi function's argument (fd._FD_XMAX) set to 60. For the second set, our script finds the mean squared velocity at each energy in bins of 0.005 meV, on up to eight randomly shifted k-meshes.", "BoltzTraP2 interpolated the bands from 1,422 k-points that symmetry leaves distinct, and misses further points near the edges by about 1 meV. The crystal's lattice planes lie up to 9.8 Å apart, so each k-point near a band edge was put on a line of 16 across the zone, at right angles to those planes. As a check, the sums were repeated with lines of half as many, and with a Fourier series that is smoother from one line to the next, each time with other random shifts. That changes the given tables of Seebeck coefficients and conductivities by 1% or less, with a coefficient's size taken as at least 86 μV/K and at most 500.", "The remaining notes are on the crystal's structure and ground state.", "The crystal's relaxation moved far from the starting structure."]}, "run_times": {"this_property": ["r²SCAN single point (14 atoms, 36 k-points): 8 s on 4 vCPUs (AMD EPYC 9R45).", "r²SCAN single point (14 atoms, 144 k-points): 12 s on 16 vCPUs (AMD EPYC).", "r²SCAN single point with band energies, 3 runs (14 atoms, 36 k-points): from 19 s (bands at 41 k-points) to 29 s (bands at 90 k-points) on 4 vCPUs (Intel Xeon), summing to 73 s.", "r²SCAN+SOC single point with band energies, 17 runs (14 atoms, 36 k-points): from 11 s (bands at 6 k-points) to 2.5 min (bands at 105 k-points) on 16 vCPUs, summing to 20 min.", "Gaussian-process model of a hybrid's correction to the bands, 3 runs: 1 to 3 s each on 4 vCPUs (AMD EPYC), summing to 6 s.", "HSE06+SOC single point with band energies, 2 runs (14 atoms, 15 k-points, light settings): 2.0 min (bands at 12 k-points) and 2.7 min (bands at 18 k-points) on 16 vCPUs (AMD EPYC).", "BoltzTraP2, band interpolation and Boltzmann transport, 3 runs (14 atoms, 13 bands): from 18 s (721 irreducible k-points) to 27 s (1,422 irreducible k-points) on 4 vCPUs (Intel Xeon), summing to 68 s.", "BoltzTraP2, band interpolation and search for valleys (14 atoms, 13 bands, 378 irreducible k-points): 3 s on 4 vCPUs (Intel Xeon).", "Together these used 6.8 vCPU-hours."]}}